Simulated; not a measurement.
{"formula": "C17H12BrFN2O2", "space_group": "P-1", "property": "effective masses", "method": {"name": "r²SCAN+rVV10 without spin–orbit coupling or phonons, as the bare bands' conductivity masses, averaged over each edge's carriers at 300 K", "program": "The DFT code and BoltzTraP2 26.3.1"}, "notes": ["A carrier's mass is the harmonic mean over directions.", "The distance to the next band is the least at one k-point, among the states within 0.1 eV of the edge.", "Values are capped at 50 mₑ. A heavier mass is only rough, and the interpolation's noise can make it far too light.", "Coordinates of k are in the reciprocal axes of the conventional cell.", "The remaining notes are on the crystal's structure and ground state.", "In a crystal of molecules, the gap in r²SCAN+rVV10 was typically 35 to 45% narrower than by G₀W₀ in our tests."], "caution": "The crystal's structure or ground state is in some doubt; see the notes after the results.", "structure": {"cell": {"a": 4.788, "b": 11.176, "c": 14.373, "alpha": 81.59, "beta": 81.38, "gamma": 75.04}, "sites": [["C", "2i", 0.0316, 0.1026, 0.1886], ["C", "2i", 0.0459, 0.2145, 0.3934], ["C", "2i", 0.0183, 0.2229, 0.1436], ["C", "2i", 0.1311, 0.7331, 0.935], ["C", "2i", 0.1076, 0.9738, 0.8459], ["C", "2i", 0.1923, 0.0577, 0.2743], ["C", "2i", 0.1695, 0.3406, 0.7311], ["C", "2i", 0.1773, 0.7699, 0.5231], ["C", "2i", 0.1817, 0.4504, 0.7626], ["C", "2i", 0.191, 0.9418, 0.5869], ["C", "2i", 0.2288, 0.672, 0.4728], ["C", "2i", 0.2637, 0.8121, 0.9689], ["C", "2i", 0.255, 0.932, 0.9252], ["C", "2i", 0.3609, 0.2978, 0.654], ["C", "2i", 0.3789, 0.519, 0.72], ["C", "2i", 0.4324, 0.5245, 0.3572], ["C", "2i", 0.4357, 0.6354, 0.3921], ["H", "2i", 0.0085, 0.2915, 0.7665], ["H", "2i", 0.139, 0.64, 0.9703], ["H", "2i", 0.0875, 0.6096, 0.4998], ["H", "2i", 0.1005, 0.0672, 0.811], ["H", "2i", 0.1282, 0.2825, 0.1698], ["H", "2i", 0.2428, 0.9562, 0.288], ["H", "2i", 0.2785, 0.4709, 0.3909], ["H", "2i", 0.3948, 0.0879, 0.2648], ["H", "2i", 0.3445, 0.2128, 0.6304], ["H", "2i", 0.3585, 0.993, 0.9522], ["H", "2i", 0.3856, 0.604, 0.7464], ["H", "2i", 0.4736, 0.8908, 0.4685], ["O", "2i", 0.2161, 0.278, 0.3594], ["O", "2i", 0.2607, 0.0348, 0.6022], ["N", "2i", 0.0244, 0.108, 0.3589], ["N", "2i", 0.3041, 0.8701, 0.5149], ["Br", "2i", 0.4552, 0.7553, 0.0796], ["F", "2i", -0.006, 0.4912, 0.8374]], "relaxed_in": "r²SCAN+rVV10", "starting_structure": "a measured one from the Crystallography Open Database"}, "values": {"electron_mass_mₑ": 4.1, "electron_masses_by_direction_mₑ": {"at 19° from a": 2.2, "at 20° from the normal to the ac plane": 3.7, "normal to the ab plane": "over 50"}, "electron_density_of_states_mass_mₑ": 3.7, "effective_density_of_conduction_states_at_300_K_per_cm3": 1.8e+20, "conduction_bottom_at": "Γ", "distance_to_the_next_conduction_band_eV": 0.03, "hole_mass_mₑ": 3.2, "hole_masses_by_direction_mₑ": {"at 12° from [1−10]": 1.3, "at 22° from a": 6.0, "normal to the ab plane": "over 50"}, "hole_density_of_states_mass_mₑ": 3.8, "effective_density_of_valence_states_at_300_K_per_cm3": 1.9e+20, "valence_top_at": "zone-boundary point k = (0.5, 0, 0)", "distance_to_the_next_valence_band_eV": 0.15}, "ground_state": {"method": "r²SCAN+rVV10", "program": "dft", "energy_above_hull_meV_per_atom": 270, "magnetic_order": "none"}, "notes_on_the_results": {"notes": ["Electrons, whose edge lies at Γ: 2.16 mₑ at 19° from a, 3.71 at 20° from the normal to the ac plane and 190 normal to the ab plane, with a harmonic mean of 4.07. Their density-of-states mass, with all bands and valleys, is 3.71 mₑ. At the edge's own wavevector, the next band lies 0.26 eV higher. Among the states within 0.1 eV of the edge, that vertical distance falls to about 0.03 eV.", "Holes, whose edge lies at the zone-boundary point k = (0.5, 0, 0): 1.32 mₑ at 12° from [1−10], 5.97 at 22° from a and 490 normal to the ab plane, with a harmonic mean of 3.23. Their density-of-states mass, with all bands and valleys, is 3.79 mₑ. At the edge's own wavevector, the next band lies 0.32 eV lower. Among the states within 0.1 eV of the edge, that vertical distance falls to about 0.15 eV.", "The remaining notes are on the crystal's structure and ground state.", "Its volume ends 6% smaller and its cell's a ends 7% shorter than in the measured structure from which it began. The calculation leaves out thermal and zero-point expansion."], "on_the_method": {"known_error": "We have no test on crystals of molecules or on bands as narrow as its electrons' and holes', whose masses depend strongly on the functional, and whose real carriers often hop as small polarons."}}, "run_times": {"this_property": ["r²SCAN+rVV10 single point with band energies, 5 runs (70 atoms, 16 k-points): from 23 s (bands at 42 k-points) to 78 s (bands at 320 k-points) on 16 vCPUs, summing to 3.8 min.", "BoltzTraP2, band interpolation and Boltzmann transport (70 atoms, 4 bands, 419 irreducible k-points): 5 s on 4 vCPUs (Intel Xeon).", "Together these used 61 vCPU-minutes."]}}